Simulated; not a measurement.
{"formula": "C30H18N6O4S12", "space_group": "P-1", "property": "orbital make-up of the electronic states", "method": {"name": "r²SCAN+rVV10, with Löwdin's projections of the states", "program": "our DFT code", "known_error": "In our tests on 61 crystals, our DFT code and VASP agreed within 0.05 eV on a centre and 1 point on a share nine times in ten, but another choice of orbitals often changes a share by 10 to 60% of itself, and typically moves a centre by 0.1 eV, or by 0.3 for an early metal's d and 0.7 for a metal's p."}, "notes": ["Our DFT code projects the states on free atoms' orbitals, made orthogonal by Löwdin's method, and our own script averages over energy, so counts and shares are approximate.", "A shell's centre is the mean energy of the middle 80% of its filled states, over all its element's atoms, and its marks are the means around their 10% and 90% points. Its count includes its share of the bonds, so a formally empty shell has one too.", "Energies are from the valence-band top, and states are counted down to −12 eV. A shell may have gaps between its marks, so its centre is a mean and needn't be a level. Weight in a distant band can pull a mark far out, and the centre too.", "The shares of the highest filled and the lowest empty state are means over any states that are degenerate with them. Those within 0.3 eV can differ, since a flatter band nearby can outweigh that state.", "The rest of the states lies in shells that aren't named, such as most elements' outer s, or in no orbital, as between the atoms."], "caution": "Some of these results are doubtful; see the notes after them.", "values": {"filled_shells": {"C 2p": {"electrons_per_atom": 2.4, "centre_eV": -6.53, "lower_mark_eV": -9.9, "upper_mark_eV": -2.6}, "H 1s": {"electrons_per_atom": 0.5, "centre_eV": -7.62, "lower_mark_eV": -10.4, "upper_mark_eV": -4.6}, "O 2p": {"electrons_per_atom": 4.6, "centre_eV": -5.15, "lower_mark_eV": -8.7, "upper_mark_eV": -2.4}, "N 2p": {"electrons_per_atom": 3.1, "centre_eV": -6.19, "lower_mark_eV": -9.5, "upper_mark_eV": -3.8}, "S 3p": {"electrons_per_atom": 3.8, "centre_eV": -4.71, "lower_mark_eV": -8.4, "upper_mark_eV": -1.4}}, "shares_within_0.3_eV_of_the_valence_band_top_percent": {"S 3p": 59, "C 2p": 35, "N 2p": 2, "the rest": 3}, "shares_within_0.3_eV_of_the_conduction_band_bottom_percent": {"C 2p": 52, "O 2p": 41, "S 3p": 1, "N 2p": 1, "H 1s": 1, "the rest": 4}, "shares_of_the_highest_filled_state_percent": {"S 3p": 61, "C 2p": 34, "N 2p": 1, "the rest": 3}, "shares_of_the_lowest_empty_state_percent": {"C 2p": 52, "O 2p": 41, "S 3p": 1, "N 2p": 1, "the rest": 4}}, "structure": {"cell": {"a": 9.623, "b": 10.22, "c": 10.485, "alpha": 93.12, "beta": 114.59, "gamma": 110.49}, "sites": [["C", "2i", 0.0387, 0.1809, 0.1412], ["C", "2i", 0.0609, 0.8443, 0.6624], ["C", "2i", 0.1364, 0.2083, 0.0744], ["C", "2i", 0.1577, 0.5352, 0.8392], ["C", "2i", 0.2026, 0.8908, 0.7897], ["C", "2i", 0.2129, 0.5665, 0.9843], ["C", "2i", 0.2496, 0.9557, 0.5298], ["C", "2i", 0.2575, 0.2556, 0.897], ["C", "2i", 0.3587, 0.6859, 0.3575], ["C", "2i", 0.3725, 0.528, 0.5238], ["C", "2i", 0.383, 0.9169, 0.6388], ["C", "2i", 0.394, 0.2967, 0.0278], ["C", "2i", 0.4271, 0.593, 0.4272], ["C", "2i", 0.4354, 0.6407, 0.9467], ["C", "2i", 0.4484, 0.4278, 0.5996], ["H", "2i", 0.0333, 0.483, 0.7498], ["H", "2i", 0.1474, 0.5505, 0.0478], ["H", "2i", 0.2516, 0.9445, 0.4265], ["H", "2i", 0.2624, 0.2673, 0.7967], ["H", "2i", 0.2671, 0.0652, 0.5659], ["H", "2i", 0.292, 0.5634, 0.7169], ["H", "2i", 0.3555, 0.8038, 0.6069], ["H", "2i", 0.4633, 0.6597, 0.1579], ["H", "2i", 0.5063, 0.9839, 0.6502], ["O", "2i", 0.2693, 0.5515, 0.5524], ["O", "2i", 0.3953, 0.368, 0.6803], ["N", "2i", 0.3031, 0.7616, 0.2967], ["N", "2i", 0.297, 0.5817, 0.8183], ["N", "2i", 0.3842, 0.632, 0.0485], ["S", "2i", 0.0404, 0.8313, 0.4881], ["S", "2i", 0.0627, 0.1822, 0.8873], ["S", "2i", 0.1275, 0.2024, 0.3283], ["S", "2i", 0.18, 0.8918, 0.9479], ["S", "2i", 0.3538, 0.2621, 0.1742], ["S", "2i", 0.41, 0.9575, 0.8201]], "relaxed_in": "r²SCAN+rVV10", "starting_structure": "a measured one from the Crystallography Open Database"}, "ground_state": {"method": "r²SCAN+rVV10", "program": "our DFT code", "energy_above_hull_meV_per_atom": 295, "magnetic_order": "none"}, "notes_on_the_results": {"notes": ["What a shell has below the lowest energy that is counted, as in the 2s bands of N, O and F, is left out, so its count can be short. That limit may run through a band here, so the marks and centres of H 1s may depend on it.", "The remaining notes are on the crystal's structure and ground state.", "In r²SCAN+rVV10, a gap as narrow as this crystal's is often half the real one, or less."]}, "run_times": {"this_property": ["Our DFT code, r²SCAN+rVV10 single point with density of states (70 atoms, 4×4×4 k-mesh, 252-point k-mesh for the density of states): 8.8 min on 16 vCPUs (Intel Xeon)."]}}